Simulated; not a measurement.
{"formula": "K2Tl2MnO6", "space_group": "C2/m", "property": "Bader charges", "method": {"name": "r²SCAN, with Bader's analysis of the density", "program": "our DFT code", "known_error": "In our tests on over 100 crystals, our DFT code's and VASP's mean charges of an element differed by 0.01 e in the median, and by about 0.3 e at most, in perchlorates, where our DFT code's match a calculation with all the electrons."}, "notes": ["A Bader charge is not an oxidation state: in a salt it's usually smaller, and in an alloy it also counts how the atoms share the space.", "Our own script averages the atoms' charges, and gives any maximum of the density on a bond between two like atoms of a non-metal or metalloid to those atoms.", "The values leave out spin–orbit coupling.", "The remaining notes are on the crystal's structure and ground state.", "r²SCAN can choose the wrong magnetic order, or give one to a crystal that really has none."], "caution": "The crystal's structure or ground state is in some doubt; see the notes after the results.", "structure": {"cell": {"a": 5.68, "b": 9.631, "c": 6.481, "beta": 107.31}, "sites": [["K", "4g", 0, 0.1702, 0], ["Tl", "4h", 0, 0.335, 0.5], ["Mn", "2c", 0, 0, 0.5], ["O", "4i", 0.2231, 0, 0.326], ["O", "8j", 0.2009, 0.1444, 0.6759]], "relaxed_in": "r²SCAN", "starting_structure": "a calculated one from the Alexandria database"}, "values": {"mean_charges_e": {"K": 0.85, "Tl": 1.52, "Mn": 1.98, "O": -1.12}, "mean_basin_volumes_Å3": {"K": 19.1, "Tl": 16.4, "Mn": 6.9, "O": 14.5}}, "ground_state": {"method": "r²SCAN", "program": "our DFT code", "energy_above_hull_meV_per_atom": 54, "magnetic_order": "antiferromagnetic"}, "notes_on_the_results": {"notes": ["The basins leave out 3% of the cell, where the density is under 0.001 electrons per bohr³.", "The remaining notes are on the crystal's structure and ground state.", "A non-collinear magnetic order, of which none was calculated, is likely to be lower.", "Without a U, the gap in r²SCAN of a compound with moments on an open d shell can be several times too narrow."]}, "run_times": {"this_property": ["Our DFT code, r²SCAN single point with Bader charges (22 atoms, 120 k-points, spin-polarised): 22 s on 16 vCPUs (AMD EPYC)."]}}